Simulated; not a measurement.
{"formula": "Ce2UN4", "space_group": "Pbam", "property": "band gap", "method": {"name": "HSE06, without phonons or spin–orbit coupling", "program": "dft", "known_error": "We have no test on such magnets, and in our tests on four magnetic dioxides of actinides HSE06 missed the measured gap by 0.3 eV on average."}, "notes": ["The least direct gap is taken within one spin.", "HSE06's band edges were sought on its k-mesh, at points where the ground state's bands lie at or near their edges, and where its own levels pointed to a narrower gap. So a place that symmetry doesn't fix is usually taken from those bands, and is only rough.", "HSE06 with spin–orbit coupling isn't set up here for magnets.", "Spin–orbit coupling, which is left out, splits a partly filled f shell, and may change this gap markedly.", "Coordinates of k are in the reciprocal axes of the conventional cell.", "The remaining notes are on the crystal's structure and ground state.", "r²SCAN leaves the 4f electron of trivalent Ce at the Fermi level, which can make an insulator a metal. A partly filled 4f shell has several states in r²SCAN, and a calculation can end in one that is up to 0.1 eV per atom above the lowest.", "A partly filled 5f shell has several states in r²SCAN, and a calculation can end in one that is up to 0.1 eV per atom above the lowest, with another gap and another ranking of the magnetic orders. In our tests, r²SCAN's volumes for metals with moments on uranium ran from 4% too small to 7% too large. In our tests against measurement, r²SCAN bound U₂N₃ too strongly, by 0.12 to 0.15 eV per atom, though it had UN's formation energy right.", "DFT can miss strong correlation in the 5f bands of uranium, so the real states at the Fermi level may be quite different.", "r²SCAN can give a metal moments that are too large, or that the real one lacks, and can choose the wrong order."], "caution": "The crystal's structure or ground state is in some doubt; see the notes after the results.", "values": {"band_gap_eV": 0.73, "gap_type": "indirect", "valence_top_at": "zone-boundary point k = (0, 0, 0.5)", "conduction_bottom_at": "near k = (0.31, 0, 0)", "least_direct_gap_eV": 1.05, "least_direct_gap_at": "zone-boundary point k = (0, 0, 0.5)", "band_gap_with_spin_orbit_eV": null, "sizes_of_the_largest_moments_within_atomic_spheres_μB": {"Ce": 0.9}}, "structure": {"cell": {"a": 5.94, "b": 10.166, "c": 3.576}, "sites": [["Ce", "4g", 0.0594, 0.3243, 0], ["U", "2b", 0, 0, 0.5], ["N", "4g", 0.2313, 0.042, 0], ["N", "4h", 0.1485, 0.8123, 0.5]], "relaxed_in": "r²SCAN", "starting_structure": "a calculated one from the Alexandria database"}, "ground_state": {"method": "r²SCAN", "program": "dft", "energy_above_hull_meV_per_atom": 0, "band_gap_eV": 0.0, "band_gap_with_spin_orbit_eV": 0.0, "magnetic_order": "ferromagnetic"}, "notes_on_the_results": {"notes": ["Both edges belong to the majority spin.", "The structure was relaxed as a metal's, since r²SCAN leaves it no gap.", "The remaining notes are on the crystal's structure and ground state.", "The ground state's moments on uranium are the spins alone, without the orbital moments that spin–orbit coupling brings. The real moments on uranium, and their order, may be quite different, and in many such metals they vanish."]}, "run_times": {"this_property": ["HSE06 single point with band energies, 3 runs (14 atoms, 72 k-points, spin-polarised): from 7.1 min (bands at 3 k-points) to 16 min (bands at 12 k-points) on 16 vCPUs, summing to 32 min.", "PBEsol+U single point, 3 runs (14 atoms, 18 k-points, spin-polarised): 39 s to 2.8 min each on 4 vCPUs (Intel Xeon), summing to 4.4 min.", "PBEsol+U search for the lowest filling of the orbitals (14 atoms, 18 k-points, spin-polarised, light settings): 98 s on 4 vCPUs (Intel Xeon).", "Together these used 8.9 vCPU-hours."]}}